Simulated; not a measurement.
{"formula": "BaCuTaS4", "space_group": "P2_1/m", "property": "band gap under pressure", "method": {"name": "r²SCAN+rVV10, from cells of slightly less and more volume with the shape and atoms relaxed, at 0 K", "program": "dft", "known_error": "In our tests of r²SCAN on nine mostly stiff crystals without moments, the gap's dE/d ln V was on average 1.0 eV from the measured one and its dE/dP 7 meV per GPa, though a soft crystal's error per GPa can be many times that."}, "notes": ["The slopes leave out spin–orbit coupling, which can change them.", "The remaining notes are on the crystal's structure and ground state.", "r²SCAN+rVV10 puts Cu's and Ag's filled d levels too high, so such a compound's gap is typically 0.6 to 1.1 eV too narrow, and can close."], "caution": "Some of these results are doubtful; see the notes after them.", "values": {"gap_slope_with_pressure_meV_per_GPa": -93.5, "gap_slope_with_log_volume_eV": 3.02, "least_direct_gap_slope_with_log_volume_eV": 2.43, "hydrostatic_bulk_modulus_GPa": 32.3}, "structure": {"cell": {"a": 5.49, "b": 7.136, "c": 9.16, "beta": 107.48}, "sites": [["Ba", "2e", 0.1905, 0.25, 0.355], ["Cu", "2e", 0.6507, 0.25, 0.7896], ["Ta", "2e", 0.1531, 0.25, 0.7921], ["S", "2e", 0.0059, 0.25, 0.9964], ["S", "2e", 0.7979, 0.25, 0.5767], ["S", "4f", 0.3885, 0.5074, 0.7795]], "relaxed_in": "r²SCAN+rVV10", "starting_structure": "a calculated one from the Alexandria database"}, "ground_state": {"method": "r²SCAN+rVV10", "program": "dft", "energy_above_hull_meV_per_atom": 68, "band_gap_eV": 1.49, "band_gap_with_spin_orbit_eV": 1.47, "magnetic_order": "none"}, "notes_on_the_results": {"notes": ["With 2% less and more volume (steps of 0.02 in ln V), and the shape and atoms relaxed, the pressure changes by +0.69 and −0.61 GPa, which is a bulk modulus of 32.3 GPa. Each 1% of volume changes a by 0.09%, b by 0.45% and c by 0.42%, and the angles too.", "The r²SCAN+rVV10 gap changes by −59 meV when squeezed and by +62 meV when stretched, so dE/d ln V is 3.02 eV and dE/dP is −93.5 meV per GPa.", "The least direct gap changes by −50 meV when squeezed and by +48 meV when stretched, so its dE/d ln V is 2.43 eV and its dE/dP is −75.2 meV per GPa.", "A small strain leads to a lower energy, so the structure may be unstable, and these results are for it with its symmetry kept."]}, "run_times": {"this_property": ["r²SCAN+rVV10 relaxation in a fixed cell, 7 runs (14 atoms, 120 k-points): from 15 s (3 steps) to 27 s (6 steps) on 16 vCPUs (AMD EPYC), summing to 2.5 min.", "r²SCAN+rVV10 single point with band energies, 3 runs (14 atoms, 36 k-points): from 6 s (bands at 48 k-points) to 10 s (bands at 56 k-points) on 16 vCPUs (AMD EPYC), summing to 23 s.", "Together these used 46 vCPU-minutes."]}}